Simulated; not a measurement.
{"formula": "Pu2SeCl2", "space_group": "R-3m", "property": "magnetic ordering temperature, exchange couplings and magnons", "method": {"name": "r²SCAN linear response, with a classical Monte Carlo", "program": "The DFT code and UppASD 6.0.2", "known_error": "Our tests had too few crystals with such spins to give its error, but a weak ferromagnet's temperature can be over ten times too high."}, "notes": ["These values belong to the calculated collinear order, which may well not be the real one, and another order would have others.", "The spins are turned slightly, with all the electrons free to relax, and the energy is mapped on E = −Σ J e·e over pairs of unit vectors, so a positive J favours parallel spins.", "The response is on a k-mesh of 784 points, with 62 empty bands and a smearing of 0.1 eV.", "The Curie–Weiss temperature is much rougher than an ordering temperature, and can have the wrong sign where couplings compete.", "The remaining notes are on the crystal's structure and ground state.", "A partly filled 5f shell has several states in r²SCAN, and a calculation can end in one that is up to 0.1 eV per atom above the lowest, with another gap and another ranking of the magnetic orders. In our tests, r²SCAN's volumes for metals with moments on plutonium ran from 6% too small to 10% too large.", "The ground state's moments on plutonium are the spins alone, without the orbital moments that spin–orbit coupling brings. The real moments on plutonium, and their order, may be quite different, and in many such metals they vanish.", "DFT can miss strong correlation in the 5f bands of plutonium, so the real states at the Fermi level may be quite different.", "Without a U, r²SCAN+rVV10 can turn an insulating oxide or halide with moments into a metal.", "r²SCAN+rVV10 can give a metal moments that are too large, or that the real one lacks, and can choose the wrong order."], "caution": "Some of these results are doubtful; see the notes after them.", "values": {"neel_temperature_K": null}, "structure": {"cell": {"a": 3.955, "c": 29.141}, "sites": [["Pu", "6c", 0, 0, 0.3945], ["Se", "3a", 0, 0, 0], ["Cl", "6c", 0, 0, 0.2149]], "relaxed_in": "r²SCAN+rVV10", "starting_structure": "a calculated one from the Alexandria database"}, "ground_state": {"method": "r²SCAN+rVV10", "program": "dft", "energy_above_hull_meV_per_atom": 67, "magnetic_order": "antiferromagnetic"}, "notes_on_the_results": {"notes": ["Because of the f moments of Pu, none of the figures below is given as a value.", "An oxide or a halide without a gap is often a false metal, whose couplings can be far from the real crystal's.", "In this calculation it is a metal. Its spins are Pu 5.70 μB, with what they induce around them. Spin–orbit coupling is left out, and the functional describes the f moments of Pu badly, so what follows may be far from the truth.", "The chief couplings in meV, each with the first atom's number of such neighbours and how their spins lie: Pu–Pu +30.2 (6 at 3.96 Å, parallel), −3.1 (3 at 4.23 Å, opposed), −2.3 (3 at 5.79 Å, opposed), −1.8 (6 at 7.01 Å, opposed), +0.03 (3 at 9.21 Å, opposed), 0.00 (3 at 9.21 Å, opposed).", "All of one atom's couplings add up to: Pu +219 meV. In such a sum each counts as positive where it favours this order. The model fades them out between 7 and 14 Å, and each sum is of the faded ones, though the chief couplings are given whole. In the model, parallel spins lie 32 meV per spin above this order, with the structure held.", "This order isn't quite stable in the model, but cooling it in UppASD finds nothing that is lower by a thousandth of its energy.", "In a classical Monte Carlo (UppASD) it orders at 561 K, against 847 K in mean field. In one direction its order has next to no stiffness, since its layers or chains are hardly coupled or since couplings cancel, and a lone layer or chain of such spins never quite orders. So the Monte Carlo's figure is only an estimate: the temperature at which the order spreads across the finite sample that was simulated, or across one of its layers. Whether and where the real crystal orders would depend on its anisotropy and on quantum fluctuations, which are left out. The Curie–Weiss temperature is +602 K.", "Magnons, by UppASD's linear spin-wave theory without anisotropy: their band is 110 meV wide, and long waves travel at 14 km/s in the fastest direction. The long waves' speed in the slowest direction couldn't be settled. The higher magnons would be broadened by the electrons' spin flips.", "The remaining notes are on the crystal's structure and ground state.", "Against the structure on which the magnetic orders were first compared, the lowest one's relaxation strains the crystal by up to 2.8%.", "Spin–orbit coupling takes the ground state's density of states at the Fermi level from 0.65 to 0.34 per eV per atom. So large a change may come from a sharp peak, and is then unreliable."]}, "run_times": {"this_property": ["r²SCAN single point (5 atoms, 121 k-points, spin-polarised, light settings): 35 s on 4 vCPUs (Intel Xeon).", "r²SCAN single point with exchange couplings (5 atoms, 784 k-points, spin-polarised): 22 min on 16 vCPUs (Intel Xeon).", "UppASD, classical Heisenberg Monte Carlo temperature scan with the model's ground state and spin waves (2 spins and 178 couplings per cell, supercells of some thousands of spins): 34 s on 16 vCPUs (AMD EPYC).", "Together these used 6.0 vCPU-hours."]}}